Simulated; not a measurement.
{"formula": "CaAg5Ga7", "space_group": "Imm2", "property": "electric field gradients and quadrupole couplings", "method": {"name": "r²SCAN", "program": "dft", "known_error": "In our tests on 74 crystals, 83 quadrupole couplings of various elements lay typically 10% from the measured ones, and within 25% four times in five, though small ones can be far off."}, "notes": ["The gradients are for atoms at rest. Vzz is the tensor's principal value of largest size. A coupling is the size of eQVzz/h, for the isotope's tabulated quadrupole moment Q (Stone, IAEA, INDC(NDS)-0833, 2021). A site's number counts its element's sites in the structure's order."], "caution": "Some of these results are doubtful; see the notes after them.", "values": {"sites": {"Ca": {"Vzz_1e21_V_per_m2": -0.66, "asymmetry": 0.04, "isotope": "43Ca", "quadrupole_coupling_size_MHz": 0.647, "highest_NQR_line_MHz": 0.139}, "Ag1": {"Vzz_1e21_V_per_m2": -4.27, "asymmetry": 0.09}, "Ag2": {"Vzz_1e21_V_per_m2": -1.44, "asymmetry": 0.45}, "Ga1": {"Vzz_1e21_V_per_m2": 7.44, "asymmetry": 0.93, "Vzz_axis": "along a", "isotope": "69Ga", "quadrupole_coupling_size_MHz": 30.8, "highest_NQR_line_MHz": 17.4}, "Ga2": {"Vzz_1e21_V_per_m2": -7.23, "asymmetry": 0.53, "Vzz_axis": "along c (towards a neighbouring Ga)", "isotope": "69Ga", "quadrupole_coupling_size_MHz": 29.9, "highest_NQR_line_MHz": 15.6}, "Ga3": {"Vzz_1e21_V_per_m2": 3.63, "asymmetry": 0.28, "Vzz_axis": "along c", "isotope": "69Ga", "quadrupole_coupling_size_MHz": 15.0, "highest_NQR_line_MHz": 7.61}, "Ga4": {"Vzz_1e21_V_per_m2": 4.95, "asymmetry": 0.94, "Vzz_axis": "towards a neighbouring Ga", "isotope": "69Ga", "quadrupole_coupling_size_MHz": 20.5, "highest_NQR_line_MHz": 11.6}, "Ga5": {"Vzz_1e21_V_per_m2": 6.44, "asymmetry": 0.36, "Vzz_axis": "along a", "isotope": "69Ga", "quadrupole_coupling_size_MHz": 26.6, "highest_NQR_line_MHz": 13.6}}}, "structure": {"cell": {"a": 5.623, "b": 9.308, "c": 9.035}, "sites": [["Ca", "2a", 0, 0, 0], ["Ag", "2b", 0, 0.5, 0.2877], ["Ag", "8e", 0.249, 0.2559, 0.7457], ["Ga", "2a", 0, 0, 0.3585], ["Ga", "2a", 0, 0, 0.6463], ["Ga", "2b", 0, 0.5, 0.728], ["Ga", "4d", 0, 0.2898, 0.4942], ["Ga", "4d", 0, 0.3552, 0.0046]], "relaxed_in": "r²SCAN", "starting_structure": "a calculated one from the Alexandria database"}, "ground_state": {"method": "r²SCAN", "program": "dft", "energy_above_hull_meV_per_atom": 72, "magnetic_order": "none"}, "notes_on_the_results": {"notes": ["By Löwdin's projections, Ga1's p orbital along the axis of Vzz holds 0.57 electrons, and the two across it 0.79 each on average; Ga2's p orbital along the axis of Vzz holds 0.85 electrons, and the two across it 0.71 each on average; Ga5's p orbital along the axis of Vzz holds 0.59 electrons, and the two across it 0.81 each on average. These counts move charge from anions to cations, so they compare only between sites with like neighbours, and to about 0.03 electron. In our tests such counts followed large changes of a gradient, but not always those of about 10%.", "At Ca, Ag1 and Ag2, a coarser mesh of k-points may change the gradient by up to a quarter, or by 0.04 × 10²¹ V/m² where it is small.", "Where the asymmetry is near 1, Vzz's sign and axis say little."]}, "run_times": {"this_property": ["r²SCAN single point with electric field gradients, 2 runs (13 atoms): 11 s (360 k-points) and 53 s (864 k-points) on 16 vCPUs.", "r²SCAN single point (13 atoms, 384 k-points): 13 s on 16 vCPUs (AMD EPYC).", "Together these used 21 vCPU-minutes."]}}